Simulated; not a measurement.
{"formula": "Rb2ReI2Cl4", "space_group": "C2/m", "property": "effective masses", "method": {"name": "r²SCAN+rVV10 without spin–orbit coupling or phonons, as the bare bands' conductivity masses, averaged over each edge's carriers at 300 K", "program": "The DFT code and BoltzTraP2 26.3.1"}, "notes": ["A carrier's mass is the harmonic mean over directions.", "The distance to the next band is the least at one k-point, among the states within 0.1 eV of the edge.", "Spin–orbit coupling on its heavy atoms can change the masses markedly.", "The moments are held in their order, which a real crystal may have lost at 300 K. Another order, even of nearly the same energy, can halve or double a heavy mass.", "The remaining notes are on the crystal's structure and ground state.", "Without a U, the gap in r²SCAN+rVV10 of a compound with moments on an open d shell can be several times too narrow.", "With spin–orbit coupling a gap in r²SCAN+rVV10 is usually too narrow, so it needn't be nearer the real one than the gap without.", "The magnetic orders were compared without spin–orbit coupling, which is strong on Re, and can change which is lowest.", "r²SCAN+rVV10 can choose the wrong magnetic order, or give one to a crystal that really has none."], "caution": "Some of these results are doubtful; see the notes after them.", "structure": {"cell": {"a": 12.597, "b": 7.423, "c": 7.539, "beta": 125.71}, "sites": [["Rb", "4i", 0.2526, 0, 0.778], ["Re", "2a", 0, 0, 0], ["I", "4i", 0.2653, 0, 0.303], ["Cl", "8j", 0.0195, 0.2253, 0.7986]], "relaxed_in": "r²SCAN+rVV10", "starting_structure": "a calculated one, made by putting other elements into a structure from the Materials Project or the Crystallography Open Database and relaxing it with the learned potential PET-OMat"}, "values": {"electron_mass_mₑ": 11, "electron_masses_by_direction_mₑ": {"at 15° from the normal to the ab plane": 9.0, "along b": 11, "at 15° from a": 13}, "electron_density_of_states_mass_mₑ": 12, "effective_density_of_conduction_states_at_300_K_per_cm3": 9.8e+20, "distance_to_the_next_conduction_band_of_its_spin_eV": 0.0, "hole_mass_mₑ": 3.0, "hole_masses_by_direction_mₑ": {"at 9° from the normal to the ab plane": 2.6, "along b": 3.0, "at 9° from a": 3.6}, "hole_density_of_states_mass_mₑ": 4.5, "effective_density_of_valence_states_at_300_K_per_cm3": 2.4e+20, "distance_to_the_next_valence_band_of_its_spin_eV": 0.0}, "ground_state": {"method": "r²SCAN+rVV10", "program": "dft", "energy_above_hull_meV_per_atom": 22, "magnetic_order": "antiferromagnetic"}, "notes_on_the_results": {"notes": ["The magnetic cell is twice as large as the crystal's primitive cell. That folds the bands, so the next band can be the same one, brought from another wavevector."], "on_the_method": {"known_error": "We have no test on magnets or on bands as narrow as its electrons', whose masses depend strongly on the functional, and whose real carriers often hop as small polarons."}}, "run_times": {"this_property": ["r²SCAN+rVV10 single point with band energies, 5 runs (18 atoms, 64 k-points, spin-polarised): from 19 s (bands at 33 k-points) to 2.7 min (bands at 320 k-points) on 16 vCPUs, summing to 6.0 min.", "BoltzTraP2, band interpolation and Boltzmann transport (18 atoms, 16 bands, 494 irreducible k-points): 5 s on 4 vCPUs (AMD EPYC).", "Together these used 97 vCPU-minutes."]}}